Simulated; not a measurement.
{"formula": "FeGe", "space_group": "P2_13", "property": "relaxed structure and ground state", "method": {"name": "rev-vdW-DF2", "program": "VASP 6.6.1", "in_general": "The crystal is relaxed with density functional theory in VASP, a plane-wave PAW code, using rev-vdW-DF2, a nonlocal van der Waals functional, with spin. DFT starts from a learned potential's guess (PET-MAD or PET-OMat) where that lies near the starting structure, and from the starting structure too where the guess goes far. A few collinear magnetic orders are tried wherever a moment survives, and the relaxation keeps the starting symmetry unless such an order lowers it. All this is at 0 K, for perfectly ordered crystals, without zero-point energy, spin–orbit coupling or a Hubbard U. VASP gives the energies, forces and stresses, and our own optimiser moves the atoms and the cell, with the stress corrected for the finite cutoff.", "caveats": ["This functional's exchange is a GGA's, which makes a magnetic insulator's gap far too narrow, or closes it. In our test rev-vdW-DF2 gave NiCl₂ 1.0 eV, where HSE06 gave 4.2."]}, "notes": ["This functional's exchange is a GGA's, which makes a magnetic insulator's gap far too narrow, or closes it. In our test rev-vdW-DF2 gave NiCl₂ 1.0 eV, where HSE06 gave 4.2."], "structure": {"cell": {"a": 4.635}, "sites": [["Fe", "4a", 0.1146, 0.1146, 0.1146], ["Ge", "4a", 0.4083, 0.4083, 0.4083]], "relaxed_in": "rev-vdW-DF2", "starting_structure": "a measured one from the Crystallography Open Database", "before_relaxation": {"space_group": "P2_13", "cell": {"a": 4.689}, "sites": [["Fe", "4a", 0.115, 0.115, 0.115], ["Ge", "4a", 0.408, 0.408, 0.408]]}}, "values": {"volume_Å3_per_atom": 12.45, "density_g_per_cm3": 8.57, "formation_energy_eV_per_atom": -0.102, "band_gap_eV": 0.0, "magnetic_order": "ferromagnetic", "net_spin_moment_μB_per_formula_unit": 1.03, "largest_atomic_spin_moment_μB": 1.12}, "measured": ["Measured at an unlisted temperature: a = 4.689 Å (Lebech et al., Journal of Physics: Condensed Matter 1, 6105, 1989; COD 1524803). The relaxed volume is 3.4% smaller. In the measured cell, the relaxed fractional coordinates put every atom within 0.01 Å of its measured place."], "notes_on_the_results": {"notes": ["Relaxed FeGe: space group P2_13, 8 atoms in the primitive cell, 12.45 Å³ per atom, 8.57 g/cm³", "Neighbours: Fe has 7 Ge (1 at 2.36, 3 at 2.41 and 3 at 2.61 Å) and 6 Fe at 2.84 Å. Ge has 7 Fe (1 at 2.36, 3 at 2.41 and 3 at 2.61 Å). The shortest Ge–Ge distance is 2.87 Å.", "Formation energy: −0.102 eV per atom, from ferromagnetic bcc Fe (space group Im-3m) and Ge (space group Fd-3m).", "Magnetism: ferromagnetic, with a net moment of 1.03 μB per formula unit (μ₀M = 0.483 T). The moments within atomic spheres, whose radii are about 0.4 of each atom's shortest bond and so grow with it, are Fe 1.12, Ge −0.05 μB.", "This is the lowest state found from 14 collinear starts. On the structure relaxed from parallel spins, rougher runs with fewer k-points give the states these energies in meV per Fe, by the share of Fe–Fe pairs that are opposed: parallel, 0; 1/3 at 2.84 Å, 2/3 at 4.23 Å and 1/3 at 4.44 Å, +27; 1/3 at 2.84 Å, 2/3 at 4.23 Å and 2/3 at 4.44 Å, +30; 2/3 at 2.84 Å, 2/3 at 4.23 Å and 2/3 at 4.44 Å (0.4 μB on Fe), +39. With each relaxed and with the full k-points, the best other state lies 20 meV per Fe higher. The list leaves out further states, from +39 up.", "Band gap (rev-vdW-DF2): none, so it is a metal. The density of states at the Fermi level, averaged over about 0.1 eV, is 0.81 per eV per atom. Its spin polarisation is 83%, in favour of the minority spin."]}, "run_times": {"this_calculation": ["VASP, rev-vdW-DF2 single point, 9 runs (8 atoms): from 37 s (54 k-points, spin-polarised, light settings) to 2.6 min (250 k-points, spin-polarised, light settings) on 16 vCPUs, summing to 13 min.", "VASP, rev-vdW-DF2 single point, 11 runs (16 atoms, spin-polarised): from 4.2 min to 19 min (both of those: 128 k-points, light settings) on 32 vCPUs, summing to 81 min.", "The learned potential PET-OMat, finite-difference Hessian to precondition DFT's relaxation, 3 runs: from 7 s (8 atoms) to 8 s (16 atoms) on 4 vCPUs (Intel Xeon), summing to 23 s.", "VASP, rev-vdW-DF2 relaxation (8 atoms, 250 k-points, spin-polarised, 3 steps): 3.0 min on 16 vCPUs (Intel Xeon).", "VASP, rev-vdW-DF2 relaxation, 2 runs (16 atoms, 100 k-points, spin-polarised, 4 steps): 21 to 25 min each on 32 vCPUs (AMD EPYC).", "VASP, rev-vdW-DF2 single point with band energies (8 atoms, 432 k-points, bands at 69 k-points, spin-polarised): 4.6 min on 16 vCPUs (Intel Xeon).", "Together these used 73 vCPU-hours."]}}